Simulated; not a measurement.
{"formula": "MgRhCu4", "space_group": "F-43m", "property": "optical response and colour of a metal", "method": {"name": "r²SCAN", "program": "dft", "known_error": "In our tests on 21 metals, its reflectance near 633 nm missed the measured one by 4 percentage points in the median, but by 19 to 28 in copper, TiN and AuAl₂, and in an earlier test by 38 in VN."}, "notes": ["The spectrum is that of independent particles, without local fields or spin–orbit coupling. The free electrons' damping isn't calculated, but taken as 0.1 eV. The transitions between bands are smeared by 0.1 eV, and their lifetimes, which would smooth peaks and dips, are left out.", "A reflectance is a flat surface's at normal incidence, and the colour is that of its mirror reflection in daylight. They and ε are means over polarisations. The film is free-standing and has that mean ε, and the sunlight is AM1.5G. The sphere is far smaller than the wavelength, and a value for a range is a mean over photon energy.", "r²SCAN puts the filled d bands of Cu too high, so any transitions from them begin too low, in a true metal by some tenths of an eV.", "The lowest plasmon is taken as the first energy at which ε₁ rises through zero with an ε₂ under 2, or under 5 if that zero is sharp. The strongest peak of energy loss can lie far higher."], "values": {"unscreened_plasma_energy_of_free_electrons_eV": 4.55, "lowest_plasmon_eV": 7.19, "interband_onset_eV": null, "reflectance_percent": {"450 nm": 66, "550 nm": 68, "633 nm": 67, "650 nm": 66}, "permittivity_at_633_nm": {"ε1": -10, "ε2": 31}, "interband_ε2": {"0.5 eV": 76, "0.75 eV": 46, "1 eV": 43, "1.25 eV": 39, "1.5 eV": 35, "2 eV": 29, "3 eV": 11, "5 eV": 4.5}, "plasmonic_quality_−ε1/ε2_at_633_nm": 0.34, "colour_CIELAB": {"L*": 86, "a*": 0, "b*": 1, "C*": 1}, "sunlight_absorbed_by_an_opaque_piece_percent": 33, "daylight_through_a_10_nm_film_percent": 17, "absorption_of_a_small_sphere_in_water_um2_per_um3": {"400 to 700 nm": 13, "700 to 1350 nm": 3.8}, "mean_interband_ε2_from_800_to_2500_nm": 45}, "structure": {"cell": {"a": 6.762}, "sites": [["Mg", "4a", 0, 0, 0], ["Rh", "4c", 0.25, 0.25, 0.25], ["Cu", "16e", 0.6249, 0.6249, 0.6249]], "relaxed_in": "r²SCAN", "starting_structure": "a calculated one from the Alexandria database"}, "ground_state": {"method": "r²SCAN", "program": "dft", "energy_above_hull_meV_per_atom": 72, "magnetic_order": "none"}, "notes_on_the_results": {"notes": ["With the transitions between bands, the lowest plasmon lies at 7.19 eV, where the mean ε₁ rises through zero and ε₂, with the free electrons' part, is 2.2. With such a loss a zero counts only if its width is under a fifth of its energy, and this one's width is 1.43 eV.", "Up to 8 eV, the mean ε₂ of the transitions between bands has a local peak of 82 at 0.4 eV. It is already over 1 at 0.3 eV, the lowest energy that is looked at, so no onset is given. A clear window, in which it stays under 1 just above the plasmon, is looked for only where the plasmon lies under 5 eV.", "Between 0.5 and 5 eV, a small sphere of it in water absorbs with its most prominent peak at 4.32 eV, where its cross-section for each volume is 119 μm² per μm³ and ε is −3.5 + 3.9i. The sphere's plasmon needs ε₁ near −3.5 and a small ε₂."]}, "run_times": {"this_property": ["r²SCAN single point with independent-particle optics (6 atoms, 9×9×9 k-mesh, 84 bands, k·p interpolation between the k-points): 32 s on 4 vCPUs (AMD EPYC)."]}}